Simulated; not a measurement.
{"formula": "NaAgC5O5·2H2O", "space_group": "Pbcm", "property": "effective masses", "method": {"name": "r²SCAN+rVV10 without spin–orbit coupling or phonons, as the bare bands' conductivity masses, averaged over each edge's carriers at 300 K", "program": "The DFT code and BoltzTraP2 26.3.1"}, "notes": ["A carrier's mass is the harmonic mean over directions.", "The distance to the next band is the least at one k-point, among the states within 0.1 eV of the edge.", "Values are capped at 50 mₑ. A heavier mass is only rough, and the interpolation's noise can make it far too light.", "Coordinates of k are in the reciprocal axes of the conventional cell.", "The remaining notes are on the crystal's structure and ground state.", "r²SCAN+rVV10 puts Cu's and Ag's filled d levels too high, so such a compound's gap is typically 0.8 to 1.5 eV too narrow, and can close."], "caution": "Some of these results are doubtful; see the notes after them.", "structure": {"cell": {"a": 8.726, "b": 5.948, "c": 14.457}, "sites": [["Na", "4c", 0.0826, 0.25, 0], ["Ag", "4c", 0.5265, 0.25, 0], ["H", "8e", 0.0263, 0.5526, 0.1521], ["H", "8e", 0.1927, 0.6002, 0.1198], ["C", "4d", 0.2292, 0.0792, 0.25], ["C", "8e", 0.3288, 0.0969, 0.1683], ["C", "8e", 0.4879, 0.1135, 0.1998], ["O", "4d", 0.0887, 0.0512, 0.25], ["O", "8e", 0.0914, 0.5623, 0.097], ["O", "8e", 0.2897, 0.0954, 0.0858], ["O", "8e", 0.4001, 0.6257, 0.1458]], "relaxed_in": "r²SCAN+rVV10", "starting_structure": "a measured one from the Crystallography Open Database"}, "values": {"electron_mass_mₑ": 3.6, "electron_masses_by_direction_mₑ": {"along a": 2.1, "along b": 2.8, "along c": "over 50"}, "electron_density_of_states_mass_mₑ": 5.4, "effective_density_of_conduction_states_at_300_K_per_cm3": 3.1e+20, "conduction_bottom_at": "Γ", "distance_to_the_next_conduction_band_eV": 0.0, "hole_mass_mₑ": 4.0, "hole_masses_by_direction_mₑ": {"along c": 1.7, "along b": 7.2, "along a": "over 50"}, "hole_density_of_states_mass_mₑ": 5.9, "effective_density_of_valence_states_at_300_K_per_cm3": 3.6e+20, "valence_top_at": "zone-boundary point k = (0.5, 0, 0)", "distance_to_the_next_valence_band_eV": 0.03}, "ground_state": {"method": "r²SCAN+rVV10", "program": "dft", "energy_above_hull_meV_per_atom": 208, "magnetic_order": "none"}, "notes_on_the_results": {"notes": ["Electrons, whose edge lies at Γ: 2.12 mₑ along a, 2.75 along b and 440 along c, with a harmonic mean of 3.58. Their density-of-states mass, with all bands and valleys, is 5.39 mₑ. Two bands meet at the edge, to within 5 meV.", "The valence band comes within 0.02 eV of its top at Γ too.", "Holes, whose edge lies at the zone-boundary point k = (0.5, 0, 0): 1.66 mₑ along c, 7.17 along b and 380 along a, with a harmonic mean of 4.03. Their band comes within 0.02 eV of that edge at Γ, where the gap counts as direct. Their density-of-states mass, with all bands and valleys, is 5.92 mₑ. At the edge's own wavevector, the next band lies 0.17 eV lower. Among the states within 0.1 eV of the edge, that vertical distance falls to about 0.03 eV.", "HSE06 puts a band edge in another valley, so the masses may differ from these.", "The remaining notes are on the crystal's structure and ground state.", "Its volume ends 6% smaller than in the measured structure from which it began."], "on_the_method": {"known_error": "We have no test on bands as narrow as its electrons' and holes', whose masses depend strongly on the functional, and whose real carriers often hop as small polarons."}}, "run_times": {"this_property": ["r²SCAN+rVV10 single point with band energies, 7 runs (72 atoms, 12 k-points): from 8 s (bands at 1 k-point) to 1.9 min (bands at 240 k-points) on 16 vCPUs (AMD EPYC), summing to 8.5 min.", "BoltzTraP2, band interpolation and Boltzmann transport (72 atoms, 12 bands, 657 irreducible k-points): 20 s on 4 vCPUs (AMD EPYC).", "Together these used 2.3 vCPU-hours."]}}